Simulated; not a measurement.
{"formula": "P2Se5", "space_group": "P2_1/c", "property": "relaxed structure and ground state", "method": {"name": "OFR2", "program": "VASP 6.6.1", "in_general": "The crystal is relaxed with density functional theory in VASP, a plane-wave PAW code, using OFR2, a meta-GGA functional that takes the density's Laplacian in place of the orbitals' kinetic energy, with spin. DFT starts from a learned potential's guess (PET-MAD or PET-OMat) where that lies near the starting structure, and from the starting structure too where the guess goes far. A few collinear magnetic orders are tried wherever a moment survives, and the relaxation keeps the starting symmetry unless such an order lowers it. All this is at 0 K, for perfectly ordered crystals, without zero-point energy, spin–orbit coupling, a Hubbard U or long-range dispersion forces. VASP gives the energies, forces and stresses, and our own optimiser moves the atoms and the cell, with the stress corrected for the finite cutoff. In our tests 14 of 17 magnets with up to four atoms gave a result, for 4 to 38 core-hours each, and most larger ones hadn't after three hours on 16 CPUs. Its stress missed its energy's slope by enough to move the volumes of elemental H, Mn and Fe by 4 to 5%, and its forces on Zr were noisy by up to 0.08 eV/Å. Two elements that it doesn't take here converged in it to energies that seem too low by over 0.1 eV per atom, and a compound could do the same.", "caveats": ["In our tests this functional took one or more elements, which it isn't run on, to energies that seem too low by over 0.1 eV per atom. A compound could do the same."]}, "values": {"volume_Å3_per_atom": 26.42, "density_g_per_cm3": 4.1, "formation_energy_eV_per_atom": -0.013, "band_gap_eV": 1.15, "least_direct_gap_eV": 1.15, "magnetic_order": "none"}, "structure": {"cell": {"a": 6.933, "b": 20.401, "c": 5.703, "beta": 113.47}, "sites": [["P", "4e", 0.2234, 0.0474, 0.2985], ["P", "4e", 0.2277, 0.166, 0.722], ["Se", "4e", 0.0572, 0.6922, 0.1377], ["Se", "4e", 0.0663, 0.6065, 0.4318], ["Se", "4e", 0.2287, 0.0546, 0.6973], ["Se", "4e", 0.4905, 0.6918, 0.8672], ["Se", "4e", 0.4869, 0.6059, 0.1561]], "relaxed_in": "OFR2", "starting_structure": "a measured one from the Crystallography Open Database", "before_relaxation": {"space_group": "P2_1/c", "cell": {"a": 6.944, "b": 20.42, "c": 5.836, "beta": 114.15}, "sites": [["P", "4e", 0.2165, 0.0462, 0.2966], ["P", "4e", 0.2263, 0.1668, 0.6957], ["Se", "4e", 0.0584, 0.6918, 0.1571], ["Se", "4e", 0.0705, 0.6048, 0.4359], ["Se", "4e", 0.2267, 0.0569, 0.6822], ["Se", "4e", 0.495, 0.6908, 0.8925], ["Se", "4e", 0.4959, 0.6034, 0.1653]]}}, "measured": ["Measured at 295 K: a = 6.944 Å, b = 20.420 Å, c = 5.836 Å and β = 114.15° (Blachnik et al., Acta Crystallographica C, 1994; COD 2009739). The relaxed volume is 2.0% smaller. In the measured cell, the relaxed fractional coordinates put every atom within 0.16 Å of its measured place."], "notes_on_the_results": {"notes": ["Relaxed P₂Se₅: space group P2_1/c, 28 atoms in the primitive cell, 26.42 Å³ per atom, 4.10 g/cm³", "Neighbours: P1 and P2 have 3 Se at 2.26 to 2.28 Å. Se1, Se2, Se4 and Se5 have 1 P at 2.26 to 2.27 Å and 1 Se at 2.41 Å (P–Se–Se 102 to 103°). Se3 has 2 P at 2.26 and 2.28 Å (97° apart).", "The strongest bonds, judged by their lengths, form separate P₂Se₅ groups, and the shortest contact between those is Se–Se at 3.43 Å.", "Formation energy: −0.013 eV per atom, from black P (space group Cmce; measured enthalpies usually start from red P or else from white P, which lies higher) and trigonal Se (space group P3_121).", "Magnetism: no moments survive from a start with parallel spins.", "Band gap (OFR2): 1.15 eV, direct, at a point near k = (0, 0, 0.45). Here k is in the reciprocal axes of the conventional cell."]}, "run_times": {"this_calculation": ["VASP, OFR2 single point (28 atoms, 9 k-points, spin-polarised, light settings): 5.6 min on 16 vCPUs (AMD EPYC).", "The learned potential PET-OMat, finite-difference Hessian to precondition DFT's relaxation, 2 runs (28 atoms): 10 to 12 s each on 4 vCPUs (AMD EPYC).", "VASP, OFR2 relaxation, 2 runs (28 atoms): 9.7 min (30 k-points, 3 steps) and 27 min (9 k-points, 8 steps) on 16 vCPUs.", "VASP, OFR2 single point with band energies (28 atoms, 16 k-points, bands at 111 k-points): 17 min on 16 vCPUs (AMD EPYC).", "Together these used 16 vCPU-hours."]}}